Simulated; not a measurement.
{"formula": "YbBi2O4Br", "space_group": "P4/mmm", "property": "electric field gradients and quadrupole couplings", "method": {"name": "r²SCAN", "program": "dft", "known_error": "In our tests on 74 crystals, none a known magnet or with a U, 83 quadrupole couplings lay typically 10% from the measured ones, but small ones can be far off, and in four salts with nearly degenerate d orbitals Fe's Mössbauer splittings were mostly 1.6 to 3 times too large."}, "notes": ["The gradients are for atoms at rest. Vzz is the tensor's principal value of largest size. A coupling is the size of eQVzz/h, for the isotope's tabulated quadrupole moment Q (Stone, IAEA, INDC(NDS)-0833, 2021, and for Bi arXiv:2503.19488). The gradients are calculated with harder PAW data than usual, which can change the gradients at elements other than Bi by about a tenth.", "Spin–orbit coupling is left out, which can move the gradients at and beside Yb and Bi. In our tests it moved some heavy elements' by next to nothing, and Bi's in Bi₂Se₃ by over half.", "The gradients are those of the magnetic state, whose order, uneven filling of the orbitals or slight distortion can give a site a gradient or an asymmetry that the structure's symmetry forbids. Where it makes a site's atoms differ, the largest is given. An NQR line leaves out the hyperfine field of that order, which would split it.", "The remaining notes are on the crystal's structure and ground state.", "r²SCAN binds trivalent Yb too weakly, by about 0.6 eV for each Yb atom beyond its usual error, and divalent YbCl₂ by 0.4, in our tests against measurement. It also puts Yb's filled 4f levels too high, which narrows the gap of a compound of divalent Yb or closes it.", "Beside the open 4f shell of trivalent Ce, Eu or Yb, the gap in r²SCAN usually opens at the 4f levels, and was 4 to 8 times too narrow in our tests on five oxides.", "r²SCAN can choose the wrong magnetic order, or give one to a crystal that really has none."], "caution": "Some of these results are doubtful; see the notes after them.", "values": {"sites": {"Yb": {"Vzz_1e21_V_per_m2": null}, "Bi": {"Vzz_1e21_V_per_m2": -24.9, "asymmetry": 0.0, "Vzz_axis": "along c", "isotope": "209Bi", "quadrupole_coupling_size_MHz": 254, "highest_NQR_line_MHz": 42.3}, "O": {"Vzz_1e21_V_per_m2": 5.78, "asymmetry": 0.88, "isotope": "17O", "quadrupole_coupling_size_MHz": 3.58, "highest_NQR_line_MHz": 0.966}, "Br": {"Vzz_1e21_V_per_m2": 5.07, "asymmetry": 0.0, "isotope": "79Br", "quadrupole_coupling_size_MHz": 37.8, "highest_NQR_line_MHz": 18.9}}}, "structure": {"cell": {"a": 3.853, "c": 9.241}, "sites": [["Yb", "1a", 0, 0, 0], ["Bi", "2h", 0.5, 0.5, 0.2667], ["O", "4i", 0, 0.5, 0.1462], ["Br", "1b", 0, 0, 0.5]], "relaxed_in": "r²SCAN", "starting_structure": "a measured one from the Crystallography Open Database"}, "ground_state": {"method": "r²SCAN", "program": "dft", "energy_above_hull_meV_per_atom": 0, "magnetic_order": "antiferromagnetic"}, "notes_on_the_results": {"notes": ["In 10²¹ V/m², Vzz comes out as −2.8 (asymmetry 0.03) at Yb. That isn't given as a value, since the f shell may be partly filled, and this calculation can't be relied on for which of its orbitals are filled.", "By Löwdin's projections, Bi's p orbital along the axis of Vzz holds 0.67 electrons, and the two across it 0.54 each on average. These counts move charge from anions to cations, so they compare only between sites with like neighbours, and to about 0.03 electron. In our tests an imbalance of under 0.2 electron followed the gradient poorly.", "Where the asymmetry is near 1, Vzz's sign and axis say little."]}, "run_times": {"this_property": ["r²SCAN single point with electric field gradients (16 atoms, 144 k-points, spin-polarised, 800 eV cutoff): 50 s on 16 vCPUs (AMD EPYC).", "r²SCAN single point (16 atoms, 144 k-points, spin-polarised): 29 s on 16 vCPUs (AMD EPYC).", "Together these used 21 vCPU-minutes."]}}